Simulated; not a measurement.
{"what": "Modifying a surface, as before an etch: added Br, on bare HfN(100)", "coverage": "6 Br atoms in the cell, which is 7.4 per nm², or 3/4 for each (1×1) cell of the unreconstructed face", "series": "The coverage changes, through 1, 2, 4, 6, 8 and 12 in the cell.", "method": "Plane-wave PAW DFT in our DFT code, with a smooth cutoff centred on 570 eV, a shifted 4×4 mesh, a dipole correction, and Gaussian smearing of 0.2 eV, extrapolated to zero. Slabs and gases were relaxed in r²SCAN+rVV10. RPBE and rev-vdW-DF2 are single points on the r²SCAN+rVV10 structures and lattice, and of those only rev-vdW-DF2 has dispersion. The cell keeps the untreated lattice, so a modified layer can be strained. Energies have no zero-point, thermal or spin–orbit terms, and none is a barrier. Each slab's energy had a search for lower electronic states, spin-polarised ones included. Each gas is the lowest of a few shapes, in each functional's own lowest spin, which needn't be the measured ground state.", "starting_surface": "Hf₃₂N₃₂, over 81.5 Å². The slab was cut from the bulk crystal, with 4 atomic layers. The lowest 2 are held at the bulk's places.", "search": "Basin hopping with short anneals, on the learned potentials PET-MAD-XS and PET-MAD-S (1.6), which have no spin, tried 6,291 structures, with the added atoms on the surface, in its bonds and beneath it. The lowest structures with other added elements were also tried here, first on a learned potential. The surface's own atoms could move, but none was added or lost. A structure didn't count if a molecule had come off, if two like added atoms had bonded, if one lay among the held atoms, or if it stood over 6 Å above the starting top. DFT calculated 16 of them and relaxed 7, with PET-MAD-S choosing the optimiser's steps. DFT ranked them without spin, apart from the few that had a search for lower states, and then tried 5 of the others again with spin. The lowest in this cell needn't be the real surface's form, nor one that it can reach.", "known_errors": "This surface's values haven't been checked against measurements. On elemental metals, r²SCAN+rVV10 overbound 14 measured adatoms by a mean 12% of their bonds (0.41 eV), and RPBE erred by 5%. Against nine measured enthalpies of reactions among main-group gases, the bare electronic energies were off by a mean 2% (0.16 eV) in r²SCAN+rVV10, 8% in RPBE, 5% in rev-vdW-DF2 and 2% in HSE06. Against four of tungsten's fluorides, which also lack spin–orbit coupling, r²SCAN+rVV10 overbound by a mean 7% (0.9 eV). Removal energies haven't been checked against measurements, and aren't etch rates. They can jump by several eV between coverages, with how well the hole heals. Of about 1,600 whose remaining atoms another calculation also reached, a fifth were over 10% lower with the rest in its lowest known form. RPBE's removal energies can be far below the others'. In one test each on Si, TiN and HfO₂, relaxing the slabs in RPBE at its own volume raised them by 1, 5 and 19% (up to 0.65 eV), which closed under a fifth of that difference. A second search, twice as hard and from another seed, ended over 0.05 eV a cell above or below the first in 3 of 78 plain overlayers, and in 33 of 76 rebuilt layers. Those 33 differed by a median 3% of the mean reaction energy (0.04 eV), and four by over 10%. On the same structures and one k-point, VASP differed from our DFT code by a mean 0.7% in both 173 reaction energies (0.01 eV) and 100 removal energies (0.03 eV).", "doubts": ["Some of these results are doubtful; see the notes after them."], "lowest_structure_in_r²SCAN+rVV10": "The added atoms lie on the surface, and break none of its back bonds.", "reaction_energies_eV (negative is downhill)": [{"reaction": "1/2 Br₂(g) → Br(surface)", "mean_from_the_starting_surface": {"r²SCAN+rVV10": -3.0, "RPBE": -2.18, "rev-vdW-DF2": -2.62}, "methods_on_its_sign": "they agree", "mean_from_4_to_6_in_the_cell": {"r²SCAN+rVV10": -2.47, "RPBE": -1.43, "rev-vdW-DF2": -2.11}}, {"reaction": "Br(g) → Br(surface)", "mean_from_the_starting_surface": {"r²SCAN+rVV10": -4.17, "RPBE": -3.29, "rev-vdW-DF2": -3.86}, "methods_on_its_sign": "they agree"}, {"reaction": "HBr(g) → Br(surface) + 1/2 H₂(g)", "mean_from_the_starting_surface": {"r²SCAN+rVV10": -2.48, "RPBE": -1.7, "rev-vdW-DF2": -2.18}, "methods_on_its_sign": "they agree"}], "taking_off_an_atom": {"about": "The energy to take one atom of the surface into the gas, alone or with ligands from within 5 Å. PET-MAD-S ranked up to 12 unlike atoms that have enough within that reach, mostly with only their own and the nearest others, and DFT relaxed what the easiest of those left behind. That had no further search, so each value is an upper bound on its reaction's energy in this cell. A lone atom was taken from a modified site. Bonds and moves are net changes, since a like atom can drop into the hole. Only these products were tried.", "from_this_surface": [{"leaves_as": "HfBr(g)", "its_unpaired_electrons_in_r²SCAN+rVV10": 1, "energy_eV": {"r²SCAN+rVV10": 7.87, "RPBE": 5.74, "rev-vdW-DF2": 7.69}, "methods_on_the_sign": "they agree", "bonds_cut": {"Hf–N": 5}, "its_ligands": "It had 1 of its 1 ligand already.", "atoms_tried": 6, "largest_move_of_the_rest_Å": 0.28, "doubts": ["Some of these results are doubtful; see the notes after them."], "notes_on_the_results": {"doubts": ["It's magnetic in r²SCAN+rVV10 (1.2 μB over all atoms) but hardly or not at all in RPBE, so that may be r²SCAN's known excess of magnetism."]}}, {"leaves_as": "HfBr₄(g)", "its_unpaired_electrons_in_r²SCAN+rVV10": 0, "energy_eV": {"r²SCAN+rVV10": 5.25, "RPBE": 1.87, "rev-vdW-DF2": 4.7}, "methods_on_the_sign": "they agree", "bonds_cut": {"Hf–N": 5, "Hf–Br": 4}, "its_ligands": "It had 2 of its 4 ligands, and took 2 from other atoms.", "atoms_tried": 6, "largest_move_of_the_rest_Å": 0.61, "doubts": ["Some of these results are doubtful; see the notes after them."], "notes_on_the_results": {"doubts": ["It's magnetic in r²SCAN+rVV10 (0.8 μB over all atoms) but hardly or not at all in RPBE, so that may be r²SCAN's known excess of magnetism."]}}], "from_the_starting_surface": [{"leaves_as": "Hf(g)", "its_unpaired_electrons_in_r²SCAN+rVV10": 2, "energy_eV": {"r²SCAN+rVV10": 8.68, "RPBE": 7.59, "rev-vdW-DF2": 8.72}, "methods_on_the_sign": "they agree", "bonds_cut": {"Hf–N": 5}, "atoms_tried": 1, "largest_move_of_the_rest_Å": 0.16}]}, "the_modified_layer": {"about": "All in r²SCAN+rVV10, as means over each group. For the surface's own atoms, two numbers are the values before and after the modification. Bonds are judged by distance. A back bond joins two of the starting surface's atoms, other than H and terminal groups, and counts as broken once it's 25% longer or another atom has gone into it. ICOHP (more negative for a stronger covalent bond, and not a bond energy) and the bond order ICOBI come from our DFT code's own, still provisional projection, and compare only between bonds of the same elements. Bader's charges are left out where their basins are in doubt. Löwdin's depend on the projection, and show only trends.", "added_atoms": [{"atoms": "4 Br, bonded to 1 Hf", "height_over_those_Å": 2.47, "Bader_charge_e": -0.58, "Löwdin_charge_e": -0.21, "Br–Hf": {"length_Å": 2.512, "ICOHP_eV": -5.26, "ICOBI": 0.96}}, {"atoms": "2 Br, bonded to 2 Hf", "height_over_those_Å": 2.23, "Bader_charge_e": -0.6, "Löwdin_charge_e": -0.18, "Br–Hf": {"length_Å": 2.744, "range_Å": [2.71, 2.77], "ICOHP_eV": -3.05, "ICOBI": 0.54}}], "lowest_and_highest_added_atom_over_the_starting_top_Å": [2.38, 2.57], "mean_distance_to_the_nearest_like_added_atom_Å": {"Br": 3.51}, "the_surface's_atoms": [{"atoms": "6 Hf, bonded to 1 Br of the added atoms", "rise_Å": 0.22, "Bader_charge_e": [2.04, 2.26], "change_of_Löwdin_charge_e": 0.12, "back_bonds_an_atom": {"before": 5.0, "kept": 5.0}, "kept_back_bonds": {"to": "N", "length_Å": [2.238, 2.271], "ICOHP_eV": [-4.08, -3.73], "ICOBI": [0.586, 0.518]}}, {"atoms": "1 Hf, bonded to 2 Br of the added atoms", "rise_Å": 0.42, "Bader_charge_e": [2.04, 2.27], "change_of_Löwdin_charge_e": 0.17, "back_bonds_an_atom": {"before": 5.0, "kept": 5.0}, "kept_back_bonds": {"to": "N", "length_Å": [2.239, 2.338], "ICOHP_eV": [-4.08, -3.23], "ICOBI": [0.585, 0.465]}}], "broken_back_bonds_in_the_cell": 0, "the_cell's_net_and_summed_absolute_moments_μB": {"after": [1.26, 1.2], "note": "1.2 of that last sum lies on the held atoms at the slab's back, and not in the modified layer."}}, "levels_eV": {"work_function_before_and_after": {"r²SCAN+rVV10": [2.45, 5.28], "RPBE": [2.22, 5.05], "rev-vdW-DF2": [2.84, 5.37]}, "its_change": {"r²SCAN+rVV10": 2.83, "RPBE": 2.84, "rev-vdW-DF2": 2.53}}, "other_structures": {"others_that_r²SCAN+rVV10_relaxed_to_within_0.01_to_0.2_eV_a_cell": 3, "some_with_other_sites_or_bonds (which needn't be the next lowest)": [{"r²SCAN+rVV10_energy_above_this_one_eV_a_cell": 0.06, "added_atoms": "4 Br bonded to 2 Hf; 2 Br bonded to 1 Hf. Broken bonds of the surface's own: 0."}]}, "structure": {"about": "Relaxed in r²SCAN+rVV10, in Cartesian Å, and without its 32 deepest atoms.", "cell": [[9.03, 0.0, 0.0], [0.0, 9.03, 0.0], [0.0, 0.0, 26.0]], "added": ["Br 6.75 2.29 11.41", "Br 0.29 8.75 11.41", "Br 4.00 8.76 11.38", "Br 0.28 5.03 11.37", "Br 3.24 3.28 11.23", "Br 5.76 5.80 11.23"], "others": ["Hf 4.52 4.52 9.10", "Hf 6.78 2.25 8.92", "Hf 0.01 9.02 8.92", "Hf 4.50 9.02 8.92", "Hf 0.01 4.53 8.92", "Hf 2.29 2.29 8.88", "Hf 6.75 6.74 8.88", "Hf 2.24 6.78 8.77", "N 0.04 2.27 8.73", "N 6.76 8.99 8.73", "N 2.24 0.03 8.66", "N 9.00 6.79 8.66", "N 4.56 2.23 8.66", "N 6.80 4.47 8.66", "N 4.46 6.77 8.65", "N 2.26 4.57 8.65", "N 4.52 4.51 6.66", "N 2.27 2.27 6.65", "N 6.76 6.76 6.65", "N 2.24 6.78 6.64", "N 9.02 0.01 6.61", "N 4.51 9.03 6.61", "N 0.00 4.52 6.61", "N 6.79 2.24 6.61", "Hf 4.54 2.27 6.50", "Hf 6.76 4.49 6.50", "Hf 6.77 9.03 6.49", "Hf 0.00 2.26 6.49", "Hf 4.52 6.76 6.49", "Hf 2.27 4.51 6.49", "Hf 2.26 0.03 6.48", "Hf 9.00 6.77 6.48"]}, "notes_on_the_results": {"doubts": ["It's magnetic in r²SCAN+rVV10 (1.2 μB over all atoms) but hardly or not at all in RPBE, so that may be r²SCAN's known excess of magnetism."]}, "run_times": ["r²SCAN+rVV10 relaxation of the starting surface in our DFT code, with other functionals' single points (64 atoms): 7,246 s on 16 vCPUs (Intel Xeon).", "r²SCAN+rVV10 relaxations of a gas in our DFT code, with other functionals' single points, 7 runs (1 to 5 atoms): 29 to 3,836 s each on 8 vCPUs (AMD EPYC, AMD EPYC 9755, Intel Xeon).", "relaxations with the treatment undone, on the learned potential PET-MAD-S (1.6): 17 s on 32 vCPUs (AMD EPYC 9755).", "r²SCAN+rVV10 relaxations of the surfaces that products leave behind, in our DFT code, with other functionals' single points, 2 runs (63 to 65 atoms): 1,274 to 6,933 s each on 32 vCPUs (AMD EPYC, AMD EPYC 9755).", "basin hopping on the learned potentials PET-MAD-XS and PET-MAD-S (1.6), 2 runs (70 atoms): 737 to 743 s each on 16 vCPUs (AMD EPYC).", "r²SCAN+rVV10 relaxations of a coverage's candidates in our DFT code, with other functionals' single points, 2 runs (70 atoms): 6,282 to 8,754 s each on 32 vCPUs (AMD EPYC 9755).", "relaxations with a learned potential, and not DFT (70 atoms): 1 s on one shared H100.", "a look for atoms to remove, on the learned potential PET-MAD-S (1.6): 25 s on 32 vCPUs (AMD EPYC 9755)."]}